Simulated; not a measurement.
{"formula": "Rb2ZrBr4F2", "space_group": "C2/m", "property": "band gap", "method": {"name": "HSE06, without phonons or spin–orbit coupling, but for the values that name the coupling", "program": "dft", "known_error": "In our tests on 150 semiconductors to which it gave 1 to 4 eV, HSE06 missed the measured gap by 0.3 eV on average, and was up to about 1 eV too narrow in ionic ones."}, "notes": ["Coordinates of k are in the reciprocal axes of the conventional cell."], "values": {"band_gap_eV": 3.92, "gap_type": "indirect, but nearly direct", "valence_top_at": "Γ", "conduction_bottom_at": "zone-boundary point k = (1, 0, −0.5)", "least_direct_gap_eV": 3.94, "least_direct_gap_at": "Γ", "band_gap_with_spin_orbit_eV": 3.9}, "structure": {"cell": {"a": 9.557, "b": 10.389, "c": 6.994, "beta": 130.44}, "sites": [["Rb", "4g", 0, 0.2058, 0], ["Zr", "2c", 0, 0, 0.5], ["Br", "4h", 0, 0.2555, 0.5], ["Br", "4i", 0.2977, 0, 0.9809], ["F", "4i", 0.1387, 0, 0.3793]], "relaxed_in": "r²SCAN+rVV10", "starting_structure": "a calculated one, made by putting other elements into a structure from the Materials Project or the Crystallography Open Database and relaxing it with the learned potential PET-OMat"}, "ground_state": {"method": "r²SCAN+rVV10", "program": "dft", "energy_above_hull_meV_per_atom": 45, "band_gap_eV": 3.15, "magnetic_order": "none"}, "notes_on_the_results": {"notes": ["The gap with spin–orbit coupling is HSE06's, less the 0.02 eV that the coupling takes from the gap in r²SCAN on this structure."]}, "run_times": {"this_property": ["HSE06 single point with band energies (9 atoms, 3×3×3 k-mesh, bands at 5 k-points): 6 s on 16 vCPUs (AMD EPYC).", "r²SCAN single point, 2 runs (9 atoms): 10 s (36 k-points) and 16 s (150 k-points) on 4 vCPUs (Intel Xeon).", "r²SCAN single point with band energies, 2 runs (9 atoms, 36 k-points): 11 s (bands at 10 k-points) and 24 s (bands at 79 k-points) on 4 vCPUs (Intel Xeon).", "r²SCAN+SOC single point with band energies (9 atoms, 36 k-points, with a search for the band edges over many further k-points): 5 s on 16 vCPUs (AMD EPYC).", "Together these used 7.0 vCPU-minutes.", "Of these, the runs added for a study of the band edges with spin–orbit coupling (methods run: r²SCAN, r²SCAN+SOC) used 5.4 vCPU-minutes.", "A calculation may also rest on runs that weren't added for it."]}}